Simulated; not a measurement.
{"formula": "Cu2CdSiS4", "space_group": "Pmn2_1", "property": "orbital make-up of the electronic states", "method": {"name": "r²SCAN, with Löwdin's projections of the states", "program": "our DFT code", "known_error": "In our tests on 61 crystals, our DFT code and VASP agreed within 0.05 eV on a centre and 1 point on a share nine times in ten, but another choice of orbitals often changes a share by 10 to 60% of itself, and typically moves a centre by 0.1 eV, or by 0.3 for an early metal's d and 0.7 for a metal's p."}, "notes": ["Our DFT code projects the states on free atoms' orbitals, made orthogonal by Löwdin's method, and our own script averages over energy, so counts and shares are approximate.", "A shell's centre is the mean energy of the middle 80% of its filled states, over all its element's atoms, and its marks are the means around their 10% and 90% points. Its count includes its share of the bonds, so a formally empty shell has one too.", "In our tests against measurement (in arXiv:1505.05245 and arXiv:2007.11150), r²SCAN put the d states of Zn and Cd 1.6 to 3.2 eV too high.", "Energies are from the valence-band top, and states are counted down to −12 eV, or −17 for Cd 4d, Si 3p and S 3p. A shell may have gaps between its marks, so its centre is a mean and needn't be a level. Weight in a distant band can pull a mark far out, and the centre too.", "The shares of the highest filled and the lowest empty state are means over any states that are degenerate with them. Those within 0.3 eV can differ, since a flatter band nearby can outweigh that state.", "The remaining notes are on the crystal's structure and ground state.", "r²SCAN puts Cu's and Ag's filled d levels too high, so such a compound's gap is typically 0.6 to 1.1 eV too narrow, and can close."], "caution": "Some of these results are doubtful; see the notes after them.", "structure": {"cell": {"a": 7.61, "b": 6.439, "c": 6.241}, "sites": [["Cu", "4b", 0.2485, 0.1752, 0], ["Cd", "2a", 0, 0.3469, 0.4969], ["Si", "2a", 0, 0.6809, 0.9934], ["S", "2a", 0, 0.3589, 0.9041], ["S", "2a", 0, 0.7086, 0.3359], ["S", "4b", 0.2238, 0.8405, 0.8653]], "relaxed_in": "r²SCAN", "starting_structure": "a calculated one from the Materials Project"}, "values": {"filled_shells": {"Cu 3d": {"electrons_per_atom": 9.8, "centre_eV": -1.68, "lower_mark_eV": -3.8, "upper_mark_eV": -0.6}, "Cd 4d": {"electrons_per_atom": 10.0, "centre_eV": -9.03, "lower_mark_eV": -9.3, "upper_mark_eV": -8.4}, "Si 3p": {"electrons_per_atom": 2.2, "centre_eV": null, "lower_mark_eV": null, "upper_mark_eV": -2.9}, "S 3p": {"electrons_per_atom": 4.9, "centre_eV": -4.17, "lower_mark_eV": -6.9, "upper_mark_eV": -1.1}}, "shares_within_0.3_eV_of_the_valence_band_top_percent": {"Cu 3d": 55, "S 3p": 41, "Si 3p": 1, "the rest": 4}, "shares_within_0.3_eV_of_the_conduction_band_bottom_percent": {"S 3p": 13, "Si 3p": 2, "Cu 3d": 1, "the rest": 83}, "shares_of_the_highest_filled_state_percent": {"Cu 3d": 53, "S 3p": 44, "the rest": 2}, "shares_of_the_lowest_empty_state_percent": {"S 3p": 8, "Si 3p": 1, "Cu 3d": 1, "the rest": 89}}, "ground_state": {"method": "r²SCAN", "program": "our DFT code", "energy_above_hull_meV_per_atom": 0, "magnetic_order": "none"}, "notes_on_the_results": {"notes": ["Part of Si 3p lies far down, among the s bands, which pull its lower mark down to −14.1 eV, and can pull its centre too, which comes out at −7.99 eV, so neither is given as a value.", "The rest of the states lies in shells that aren't named, such as most elements' outer s, or in no orbital, as between the atoms. At the conduction-band bottom it is so large that the named shells are a poor description. Most metals' empty p shells aren't projected on, so their neighbours' counts and shares take in part of that weight."]}, "run_times": {"this_property": ["Our DFT code, r²SCAN single point with density of states (16 atoms, 4×4×4 k-mesh, 648-point k-mesh for the density of states): 72 s on 16 vCPUs (Intel Xeon)."]}}